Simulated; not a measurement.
{"material": "Pt(111) on LaOBr(001) (matlockite structure)", "family": "metal films on oxides and halides", "design": {"metal": "Pt(111)", "substrate": "LaOBr(001)"}, "interface": "Pt(111) on LaOBr(001) (matlockite structure)", "metal_structure": "fcc", "model": "A clean film on a clean face, at 0 K. It is strained to a common cell with at least six of its atoms to a layer, and never to a smaller one or a multiple of that, even where the two lattices match, so it usually meets the face at many different sites. The work of adhesion is the work to part them, or twice the metal's surface energy if that is less. The contact angle follows from it by the Young–Dupré equation.", "method": "r²SCAN+rVV10 with PAW at 450 eV, in the DFT code. The learned potential PET-MAD searched for the face's reconstruction and the film's placing, and DFT relaxed the lowest that it found, with the ceramic's lower half held and the film's outer layers rigid. There is no dipole correction. Each material's crystal and surface energy, and an insulator's band edges, were calculated once beforehand, and aren't among this design's timed runs.", "check_against_measurements": {"summary": "The work of adhesion was compared with published wetting, mostly read at second hand (Harding 1970, Ogino 1973, Li 1992, Gladkikh 2015, and others). Nearly all is of liquid drops, whose works were divided by 0.78, the median ratio of the liquids' measured tensions to the calculated surface energies. On 46 pairs, changes were 0.73 J/m² off, against 0.84 for predicting none, but changes of substrate alone were no better than predicting none, and Fe, Co and Ni on silica came out about 1 J/m² too low. So the least change is supported only for a change of metal. A single contact angle, fitted to all pairs, does better, at 0.60. Pairs that reacted in the laboratory were left out, though some are allowed here, such as Ti on MgO. The angle was not scored, and the height and the barrier are unchecked. Three pairs that were found later, on Y₂O₃ and BaTiO₃, were missed by 0.4 to 0.6 J/m², and leave those figures nearly as they are. Only 16 of the listed crystals were compared, so the rest are unchecked, as are films of Sb, Bi and compounds.", "properties": {"work of adhesion": {"bar": "missed, with an error in a change of 0.73 J/m² where at most 0.45 was allowed, and 73% of signs right where 80% were needed", "least_change_taken_as_resolved": "0.8 J/m²"}}, "failed": {"a work of adhesion's change between two substrates": "an error in a change of 0.68 J/m², against a bar of 0.45 and 0.60 for predicting no change"}}, "work_of_adhesion_J_per_m2": 0.53, "work_to_part_J_per_m2": 0.53, "work_to_part_before_sides_relax_J_per_m2": 0.56, "work_to_part_by_PET_MAD_J_per_m2": 0.16, "given_back_as_sides_relax_J_per_m2": {"film": 0.01, "ceramic": 0.02}, "contact_angle_degrees": 138, "metal_surface_energy_J_per_m2": 2.1, "ceramic_surface_energy_mean_of_both_faces_J_per_m2": 0.23, "first_layer_above_highest_ceramic_atom_angstrom": 2.75, "first_layer_to_nearest_ceramic_atom": {"Pt–Br": {"least_angstrom": 2.74, "mean_angstrom": 3.27, "film_atoms": 15, "film_atoms_near_the_least": 6, "near_means_within_angstrom": 0.35}, "Pt–La": {"least_angstrom": 4.24, "mean_angstrom": 4.59, "film_atoms": 15, "film_atoms_near_the_least": 8, "near_means_within_angstrom": 0.35}, "Pt–O": {"least_angstrom": 5.45, "mean_angstrom": 5.6, "film_atoms": 15, "film_atoms_near_the_least": 15, "near_means_within_angstrom": 0.35}}, "in_the_top_angstrom_of_a_cell_of_the_bare_face": "1 Br", "area_angstrom2": 103.0, "film_principal_strains": [0.0341, -0.0049], "angle_as_laid_between_film_shortest_in_plane_bond_and_face_shortest_repeat_degrees": 0.0, "k_mesh": [3, 2, 1], "electron_barrier_with_HSE06_edges_eV": 2.22, "ceramic_HSE06_gap_on_its_mesh_eV": 5.18, "barrier_range_over_the_middle_atoms_eV": 0.1, "barrier_definition": "The bulk's HSE06 conduction edge, lined up on the electrostatic potential at the slab's middle atoms, less the slab's r²SCAN+rVV10 Fermi level. The range is the span of those atoms' line-ups. That span is between single sites of a thin, relaxed slab, and isn't the mean's error. In 173 test designs the innermost atoms alone moved the mean by at most about 0.25 eV.", "bulk_HSE06_and_r2SCAN_edges_seconds_on_16_CPUs": 27, "crystals": ["LaOBr is indexed in P4/nmm, with a = 4.143 Å, c = 7.410 Å, as DFT relaxed it. It started from the Crystallography Open Database's entry 1530049, which PET-MAD relaxed first."], "structure_relaxed_by_PET_MAD": {"cell_angstrom": [[-8.287, 0.0, 0.0], [-4.143, -12.43, 0.0], [0.0, 0.0, 33.382]], "elements": ["Br", "Br", "Br", "Br", "Br", "Br", "La", "La", "La", "La", "La", "La", "O", "O", "O", "O", "O", "O", "O", "O", "O", "O", "O", "O", "La", "La", "La", "La", "La", "La", "Br", "Br", "Br", "Br", "Br", "Br", "Br", "Br", "Br", "Br", "Br", "Br", "La", "La", "La", "La", "La", "La", "O", "O", "O", "O", "O", "O", "O", "O", "O", "O", "O", "O", "La", "La", "La", "La", "La", "La", "Br", "Br", "Br", "Br", "Br", "Br", "Pt", "Pt", "Pt", "Pt", "Pt", "Pt", "Pt", "Pt", "Pt", "Pt", "Pt", "Pt", "Pt", "Pt", "Pt", "Pt", "Pt", "Pt", "Pt", "Pt", "Pt", "Pt", "Pt", "Pt", "Pt", "Pt", "Pt", "Pt", "Pt", "Pt", "Pt", "Pt", "Pt", "Pt", "Pt", "Pt", "Pt", "Pt", "Pt", "Pt", "Pt", "Pt", "Pt", "Pt", "Pt", "Pt", "Pt", "Pt", "Pt", "Pt", "Pt", "Pt", "Pt", "Pt", "Pt", "Pt", "Pt", "Pt", "Pt", "Pt"], "positions_angstrom": [[-6.217, -8.289, 5.5], [-6.217, -4.145, 5.5], [-10.36, -8.289, 5.5], [-2.073, -4.145, 5.5], [-2.073, -0.002, 5.5], [-6.217, -0.002, 5.5], [-8.289, -6.217, 7.087], [-8.289, -2.074, 7.087], [-4.145, -6.217, 7.087], [-4.145, -2.074, 7.087], [-8.289, -10.36, 7.087], [-4.145, -10.36, 7.087], [-8.289, -8.289, 8.278], [-8.289, -4.145, 8.278], [-4.146, -8.289, 8.278], [-4.146, -4.145, 8.278], [-4.146, -0.002, 8.278], [-0.002, -0.002, 8.278], [-6.217, -6.217, 8.278], [-6.217, -2.073, 8.278], [-2.074, -6.217, 8.278], [-2.074, -2.073, 8.278], [-6.217, -10.36, 8.278], [-10.361, -10.36, 8.278], [-6.217, -8.289, 9.472], [-6.217, -4.145, 9.472], [-10.36, -8.289, 9.472], [-2.074, -4.145, 9.472], [-2.074, -0.002, 9.472], [-6.217, -0.002, 9.472], [-8.287, -6.215, 10.97], [-8.287, -2.072, 10.97], [-4.143, -6.215, 10.97], [-4.143, -2.072, 10.97], [-8.287, -10.359, 10.97], [-4.143, -10.359, 10.97], [-6.216, -8.289, 13.08], [-6.215, -4.128, 13.095], [-10.359, -8.296, 13.079], [-2.073, -4.135, 13.092], [-2.073, -0.011, 13.098], [-6.214, -0.013, 13.102], [-8.287, -6.213, 14.57], [-8.285, -2.074, 14.61], [-4.145, -6.213, 14.569], [-4.147, -2.073, 14.611], [-8.29, -10.368, 14.583], [-4.14, -10.368, 14.584], [-8.288, -8.29, 15.769], [-8.278, -4.145, 15.808], [-4.137, -8.289, 15.766], [-4.148, -4.145, 15.813], [-4.15, -0.002, 15.834], [0.014, -0.004, 15.825], [-6.212, -6.21, 15.785], [-6.211, -2.073, 15.855], [-2.07, -6.216, 15.775], [-2.071, -2.075, 15.802], [-6.213, -10.367, 15.778], [-10.352, -10.37, 15.814], [-6.214, -8.285, 16.964], [-6.217, -4.16, 17.012], [-10.358, -8.283, 16.974], [-2.073, -4.16, 16.996], [-2.067, 0.008, 17.004], [-6.214, 0.006, 17.032], [-8.298, -6.247, 18.459], [-8.361, -2.088, 18.493], [-4.132, -6.263, 18.465], [-4.081, -2.092, 18.502], [-8.235, -10.295, 18.488], [-4.183, -10.313, 18.464], [-18.768, -14.649, 21.161], [-13.236, -14.66, 21.089], [-20.137, -17.121, 21.176], [-16.017, -14.656, 21.091], [-14.62, -17.151, 21.13], [-13.251, -19.615, 21.138], [-17.401, -17.122, 21.168], [-16.003, -19.607, 21.136], [-14.632, -22.118, 21.182], [-18.766, -19.615, 21.16], [-17.383, -22.111, 21.14], [-11.858, -12.165, 21.16], [-20.166, -22.114, 21.129], [-14.627, -12.172, 21.123], [-17.416, -12.169, 21.155], [-18.772, -13.002, 23.409], [-13.254, -13.002, 23.396], [-11.866, -15.491, 23.414], [-16.005, -13.002, 23.395], [-14.625, -15.452, 23.338], [-13.25, -17.962, 23.419], [-17.384, -15.487, 23.409], [-16.002, -17.957, 23.42], [-14.628, -20.437, 23.372], [-18.767, -17.98, 23.419], [-17.389, -20.474, 23.392], [-16.009, -22.953, 23.429], [-20.151, -20.484, 23.39], [-18.772, -22.948, 23.39], [-21.535, -22.954, 23.425], [-10.482, -11.356, 25.615], [-13.244, -11.356, 25.615], [-11.863, -13.842, 25.615], [-16.006, -11.356, 25.615], [-14.625, -13.842, 25.615], [-13.244, -16.328, 25.615], [-17.388, -13.842, 25.615], [-16.006, -16.328, 25.615], [-14.625, -18.814, 25.615], [-18.769, -16.328, 25.615], [-17.388, -18.814, 25.615], [-16.006, -21.3, 25.615], [-20.15, -18.814, 25.615], [-18.769, -21.3, 25.615], [-21.531, -21.3, 25.615], [-18.769, -14.67, 27.882], [-13.244, -14.67, 27.882], [-20.15, -17.156, 27.882], [-16.006, -14.67, 27.882], [-14.625, -17.156, 27.882], [-13.244, -19.642, 27.882], [-17.388, -17.156, 27.882], [-16.006, -19.642, 27.882], [-14.625, -22.128, 27.882], [-18.769, -19.642, 27.882], [-17.388, -22.128, 27.882], [-11.863, -12.184, 27.882], [-20.15, -22.128, 27.882], [-14.625, -12.184, 27.882], [-17.388, -12.184, 27.882]]}, "structure_relaxed_by_DFT": {"cell_angstrom": [[-8.287, 0.0, 0.0], [-4.143, -12.43, 0.0], [0.0, 0.0, 33.382]], "elements": ["Br", "Br", "Br", "Br", "Br", "Br", "La", "La", "La", "La", "La", "La", "O", "O", "O", "O", "O", "O", "O", "O", "O", "O", "O", "O", "La", "La", "La", "La", "La", "La", "Br", "Br", "Br", "Br", "Br", "Br", "Br", "Br", "Br", "Br", "Br", "Br", "La", "La", "La", "La", "La", "La", "O", "O", "O", "O", "O", "O", "O", "O", "O", "O", "O", "O", "La", "La", "La", "La", "La", "La", "Br", "Br", "Br", "Br", "Br", "Br", "Pt", "Pt", "Pt", "Pt", "Pt", "Pt", "Pt", "Pt", "Pt", "Pt", "Pt", "Pt", "Pt", "Pt", "Pt", "Pt", "Pt", "Pt", "Pt", "Pt", "Pt", "Pt", "Pt", "Pt", "Pt", "Pt", "Pt", "Pt", "Pt", "Pt", "Pt", "Pt", "Pt", "Pt", "Pt", "Pt", "Pt", "Pt", "Pt", "Pt", "Pt", "Pt", "Pt", "Pt", "Pt", "Pt", "Pt", "Pt", "Pt", "Pt", "Pt", "Pt", "Pt", "Pt", "Pt", "Pt", "Pt", "Pt", "Pt", "Pt"], "positions_angstrom": [[-6.217, -8.289, 5.5], [-6.217, -4.145, 5.5], [-10.36, -8.289, 5.5], [-2.073, -4.145, 5.5], [-2.073, -0.002, 5.5], [-6.217, -0.002, 5.5], [-8.289, -6.217, 7.087], [-8.289, -2.074, 7.087], [-4.145, -6.217, 7.087], [-4.145, -2.074, 7.087], [-8.289, -10.36, 7.087], [-4.145, -10.36, 7.087], [-8.289, -8.289, 8.278], [-8.289, -4.145, 8.278], [-4.146, -8.289, 8.278], [-4.146, -4.145, 8.278], [-4.146, -0.002, 8.278], [-0.002, -0.002, 8.278], [-6.217, -6.217, 8.278], [-6.217, -2.073, 8.278], [-2.074, -6.217, 8.278], [-2.074, -2.073, 8.278], [-6.217, -10.36, 8.278], [-10.361, -10.36, 8.278], [-6.217, -8.289, 9.472], [-6.217, -4.145, 9.472], [-10.36, -8.289, 9.472], [-2.074, -4.145, 9.472], [-2.074, -0.002, 9.472], [-6.217, -0.002, 9.472], [-8.287, -6.215, 10.97], [-8.287, -2.072, 10.97], [-4.143, -6.215, 10.97], [-4.143, -2.072, 10.97], [-8.287, -10.359, 10.97], [-4.143, -10.359, 10.97], [-6.216, -8.289, 13.007], [-6.215, -4.125, 13.027], [-10.359, -8.295, 13.007], [-2.073, -4.128, 13.024], [-2.073, -0.01, 13.03], [-6.215, -0.013, 13.034], [-8.288, -6.21, 14.487], [-8.288, -2.069, 14.537], [-4.144, -6.209, 14.486], [-4.145, -2.068, 14.538], [-8.287, -10.369, 14.502], [-4.144, -10.367, 14.502], [-8.288, -8.288, 15.664], [-8.283, -4.143, 15.712], [-4.143, -8.287, 15.661], [-4.151, -4.144, 15.72], [-4.15, 0.001, 15.746], [0.004, -0.0, 15.735], [-6.215, -6.206, 15.69], [-6.216, -2.069, 15.761], [-2.074, -6.212, 15.671], [-2.076, -2.068, 15.719], [-6.218, -10.366, 15.686], [-10.358, -10.37, 15.711], [-6.215, -8.283, 16.862], [-6.218, -4.162, 16.911], [-10.359, -8.281, 16.864], [-2.072, -4.161, 16.902], [-2.069, 0.013, 16.927], [-6.219, 0.014, 16.931], [-8.314, -6.25, 18.359], [-8.356, -2.092, 18.412], [-4.113, -6.275, 18.371], [-4.083, -2.094, 18.429], [-8.246, -10.278, 18.392], [-4.18, -10.297, 18.37], [-18.784, -14.605, 21.208], [-13.257, -14.621, 21.129], [-20.162, -17.097, 21.202], [-16.033, -14.616, 21.121], [-14.64, -17.093, 21.178], [-13.264, -19.581, 21.168], [-17.416, -17.096, 21.2], [-16.027, -19.578, 21.161], [-14.645, -22.058, 21.204], [-18.783, -19.59, 21.197], [-17.407, -22.085, 21.168], [-11.879, -12.134, 21.188], [-20.176, -22.084, 21.155], [-14.64, -12.14, 21.16], [-17.418, -12.134, 21.188], [-18.772, -13.0, 23.431], [-13.247, -13.007, 23.419], [-11.874, -15.485, 23.432], [-16.009, -13.008, 23.416], [-14.626, -15.464, 23.39], [-13.247, -17.976, 23.429], [-17.377, -15.482, 23.428], [-16.008, -17.974, 23.427], [-14.628, -20.448, 23.416], [-18.771, -17.98, 23.436], [-17.382, -20.469, 23.422], [-16.014, -22.947, 23.435], [-20.157, -20.474, 23.421], [-18.773, -22.947, 23.414], [-21.529, -22.947, 23.431], [-10.476, -11.378, 25.616], [-13.238, -11.378, 25.616], [-11.857, -13.864, 25.616], [-16.0, -11.378, 25.616], [-14.619, -13.864, 25.616], [-13.238, -16.35, 25.616], [-17.381, -13.864, 25.616], [-16.0, -16.35, 25.616], [-14.619, -18.836, 25.616], [-18.762, -16.35, 25.616], [-17.381, -18.836, 25.616], [-16.0, -21.322, 25.616], [-20.144, -18.836, 25.616], [-18.762, -21.322, 25.616], [-21.525, -21.322, 25.616], [-18.762, -14.693, 27.883], [-13.238, -14.693, 27.883], [-20.144, -17.179, 27.883], [-16.0, -14.693, 27.883], [-14.619, -17.179, 27.883], [-13.238, -19.665, 27.883], [-17.381, -17.179, 27.883], [-16.0, -19.665, 27.883], [-14.619, -22.151, 27.883], [-18.762, -19.665, 27.883], [-17.381, -22.151, 27.883], [-11.857, -12.207, 27.883], [-20.144, -22.151, 27.883], [-14.619, -12.207, 27.883], [-17.381, -12.207, 27.883]]}, "notes_on_the_results": {"warnings": ["The ceramic itself would cleave for less than the work of adhesion, at 0.47 J/m²."]}, "run_times": ["search of a film's placings with PET-MAD (132 atoms): 59 s on 16 vCPUs (AMD EPYC).", "r²SCAN+rVV10 relaxation of a slab, 5 runs (60 to 132 atoms): 29 to 345 s each on 16 vCPUs (AMD EPYC, Intel Xeon).", "r²SCAN+rVV10 levels of a slab (132 atoms): 117 s on 16 vCPUs (Intel Xeon)."]}